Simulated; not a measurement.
{"formula": "AgInTeSe", "space_group": "R3m", "property": "surface energy and work function", "of": {"face": "(1 0 -1 1)", "terminations": ["half a plane of Te, with Ag at 1.40 Å beneath it as cut", "half a plane of Te, with In at 0.48 Å beneath it as cut"]}, "method": {"name": "r²SCAN+rVV10 on a slab", "program": "dft", "known_error": "In our r²SCAN tests, work functions were 0.2 eV too low on average and up to 0.7 (37 faces of 16 crystals), and five elements' mean surface energies within 21% of measurement; compounds' are untested."}, "notes": ["The surface stress is rough: in our test on one face of a metal, it went from 0.8 to 1.9 N/m with the mesh and the thickness.", "The cut leaves half of one plane on each side, and a face that ends in a whole plane can have very different values.", "The cut breaks 4.6 Ag–Te (2.68 Å), 3.1 In–Se (2.75 Å) and 1.5 In–Te (2.73 Å) bonds per nm², for the two new faces together.", "The slab's two sides differ, so its energy and stress are their means, and any pair of numbers is in the order of the terminations.", "The slab is bare and stoichiometric. A learned potential (PET-OMat) chose its cut and starting positions, from which r²SCAN+rVV10 relaxed it, with its middle held. A reconstruction may have been missed, and no other thickness was tried.", "The values leave out spin–orbit coupling.", "The remaining notes are on the crystal's structure and ground state.", "r²SCAN+rVV10 puts Cu's and Ag's filled d levels too high, so such a compound's gap is typically 0.6 to 1.1 eV too narrow, and can close."], "caution": "Some of these results are doubtful; see the notes after them.", "structure": {"cell": {"a": 4.46, "c": 21.423}, "sites": [["Ag", "3a", 0, 0, 0], ["In", "3a", 0, 0, 0.4951], ["Te", "3a", 0, 0, 0.3678], ["Se", "3a", 0, 0, 0.8734]], "relaxed_in": "r²SCAN+rVV10", "starting_structure": "a calculated one from the Alexandria database", "slab": {"atoms": 32, "thickness_A": 15.2, "surface_cell": {"a": 7.59, "b": 8.92, "gamma": 72.9}}}, "values": {"mean_surface_energy_J_per_m2": 0.44, "work_function_eV": [5.48, 4.43], "mean_tensile_surface_stress_averaged_over_directions_N_per_m": 0.9, "outer_atoms_move_out_from_slab_middle_A": [{"Te": -0.04}, {"Te": 0.59}]}, "ground_state": {"method": "r²SCAN+rVV10", "program": "dft", "energy_above_hull_meV_per_atom": 105, "magnetic_order": "none"}, "notes_on_the_results": {"notes": ["Relaxing forms new Ag–Ag bonds of 2.95 Å.", "It moves In atoms by up to 2.3 Å, so the values are of a face that has rearranged, and may no longer end as it was cut.", "Another cut of this face gives 0.38 J/m², as the mean of its two sides.", "Another cut of this face, which the learned potential puts about as low or lower, wasn't calculated to the end or failed a check.", "The remaining notes are on the crystal's structure and ground state.", "Another structure of this formula, one from the Materials Project in space group I2_12_12_1, lies 93 meV per atom below the crystal.", "Spin–orbit coupling takes the ground state's density of states at the Fermi level from 0.23 to 0.17 per eV per atom."]}, "run_times": {"this_property": ["The learned potential PET-OMat, first guess at the structure, which DFT may not use (4 atoms): 12 s on 4 vCPUs (AMD EPYC).", "The learned potential PET-OMat, screening and relaxations of candidate slabs, 3 runs (at most 112 atoms): from 36 s (1 face) to 4.5 min (12 faces) on 16 vCPUs (AMD EPYC), summing to 6.0 min.", "r²SCAN+rVV10 relaxation in a fixed cell, 5 runs (cell with vacuum): from 11 s (8 atoms, 81 k-points, 5 steps) to 4.6 min (32 atoms, 25 k-points, 7 steps) on 16 vCPUs (Intel Xeon), summing to 14 min.", "r²SCAN+rVV10 single point, 4 runs: from 30 s (8 atoms, 169 k-points, cell with vacuum) to 2.8 min (4 atoms, 1,872 k-points) on 4 vCPUs (Intel Xeon), summing to 7.2 min.", "r²SCAN+rVV10 single point, 5 runs: from 78 s (8 atoms, 1,008 k-points) to 4.5 min (32 atoms, 56 k-points, cell with vacuum) on 16 vCPUs (Intel Xeon), summing to 13 min.", "Together these used 9.1 vCPU-hours.", "These runs were for 5 cuts of its faces together."]}}